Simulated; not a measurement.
{"formula": "SrZn2As2", "space_group": "Pnma", "property": "spin–orbit splittings at the band edges", "method": {"name": "r²SCAN with spin–orbit coupling", "program": "dft", "known_error": "In our tests on 11 semiconductors with no atom heavier than tellurium, r²SCAN's split-off energies were typically 5% under the measured ones (in Carrier and Wei, arXiv:cond-mat/0403409), while its gaps are usually too narrow, and its spin splittings have had only one test against measurement (Sakano et al., arXiv:1205.3005)."}, "notes": ["The bands, and so the gap, were made self-consistent with spin–orbit coupling, with no atom moved.", "The crystal has an inversion, which with time reversal keeps every level twofold, so no band's spins are split."], "caution": "Some of these results are doubtful; see the notes after them.", "structure": {"cell": {"a": 9.914, "b": 4.135, "c": 10.708}, "sites": [["Sr", "4c", 0.2497, 0.25, 0.1824], ["Zn", "4c", 0.4089, 0.25, 0.4508], ["Zn", "4c", 0.4459, 0.25, 0.8897], ["As", "4c", 0.0207, 0.25, 0.8319], ["As", "4c", 0.1599, 0.25, 0.4687]], "relaxed_in": "r²SCAN", "starting_structure": "a calculated one from the Alexandria database"}, "values": {"r²SCAN_gap_without_the_coupling_eV": 0.86, "r²SCAN_gap_with_the_coupling_eV": 0.77, "valence_top_at": "Γ", "conduction_bottom_at": "Γ", "valence_spin_splitting_meV": 0, "valence_spin_splitting_coefficient_α_eV_Å": 0, "conduction_spin_splitting_meV": 0, "conduction_spin_splitting_coefficient_α_eV_Å": 0}, "ground_state": {"method": "r²SCAN", "program": "dft", "energy_above_hull_meV_per_atom": 29, "magnetic_order": "none"}, "notes_on_the_results": {"notes": ["Without the coupling, the valence edge at Γ has three levels within 338 meV. With it, the second pair of levels there lies 132 meV lower than the first, and the third 480 meV lower. The closest fit to one threefold level has a split-off energy of 274 meV. That doesn't count as a value, since levels so far apart may be unrelated, and fit by chance.", "Without the coupling, the conduction edge isn't a threefold level that lies clear of the other bands, so it gets no split-off energy.", "The remaining notes are on the crystal's structure and ground state.", "The crystal lies 29 meV per atom above another structure of this formula, one from the Materials Project in space group P-3m1.", "At its size, the gap in r²SCAN is typically 20 to 40% too narrow, by our tests, and can be under half the real one."]}, "run_times": {"this_property": ["r²SCAN+SOC single point with band energies (20 atoms, 40 k-points, with a search for the band edges over many further k-points): 35 s on 16 vCPUs (AMD EPYC)."]}}